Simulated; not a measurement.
{"formula": "Ti8InBi2", "space_group": "C2/m", "property": "plasma frequency and Fermi velocity", "method": {"name": "r²SCAN", "program": "The DFT code and BoltzTraP2 26.3.1", "known_error": "In our tests on 28 metals, its plasma frequencies missed the measured ones by 13% in the median and were mostly too high, most of all in the magnets Fe and FeSn, at 1.7 and 2.6 times the measured."}, "notes": ["BoltzTraP2 interpolated the bands from 1030 irreducible k-points. The sums over the Fermi surface are at 300 K, without spin–orbit coupling. The plasma frequency is Drude's, unscreened. All electrons are taken to have one mean free path λ, which isn't calculated. Correlations that make electrons heavier are left out.", "These are the figures of the magnetic order that is given, and can change much with that order.", "The remaining notes are on the crystal's structure and ground state.", "r²SCAN can give a metal moments that are too large, or that the real one lacks, and can choose the wrong order."], "structure": {"cell": {"a": 14.121, "b": 4.703, "c": 7.251, "beta": 119.52}, "sites": [["Ti", "4i", 0.0863, 0, 0.4464], ["Ti", "4i", 0.18, 0, 0.8933], ["Ti", "4i", 0.3557, 0, 0.8129], ["Ti", "4i", 0.4678, 0, 0.2567], ["In", "2a", 0, 0, 0], ["Bi", "4i", 0.2915, 0, 0.3533]], "relaxed_in": "r²SCAN", "starting_structure": "a calculated one from the Alexandria database"}, "values": {"plasma_frequency_eV": 1.14, "rms_fermi_velocity_1e5_m_per_s": 1.42, "resistivity_times_mean_free_path_1e-16_ohm_m2": 69.0, "lowest_plasma_frequency_eV": 0.53, "highest_plasma_frequency_eV": 1.52, "resistivity_times_mean_free_path_along_best_axis_1e-16_ohm_m2": 50.7, "resistivity_times_mean_free_path_along_worst_axis_1e-16_ohm_m2": 165}, "ground_state": {"method": "r²SCAN", "program": "dft", "energy_above_hull_meV_per_atom": 36, "magnetic_order": "antiferromagnetic"}, "notes_on_the_results": {"notes": ["The plasma frequency is 1.52 eV along c, 1.14 along b and 0.53 normal to the bc plane, with a root mean square of 1.14. On their own k-mesh, these sums have 0.47 states per eV and atom at the Fermi level.", "The resistivity times λ is 50.7 × 10⁻¹⁶ Ω m² along b, 56.6 along c and 165 normal to the bc plane, with a harmonic mean of 69.0."]}, "run_times": {"this_property": ["r²SCAN single point with band energies, 9 runs (22 atoms, 210 k-points, spin-polarised): from 55 s (bands at 56 k-points) to 3.9 min (bands at 320 k-points) on 16 vCPUs (AMD EPYC), summing to 21 min.", "BoltzTraP2, band interpolation and Boltzmann transport, 4 runs (22 atoms): from 4 s (22 bands, 56 irreducible k-points) to 9 s (24 bands, 1,030 irreducible k-points) on 4 vCPUs (AMD EPYC), summing to 23 s.", "Together these used 5.6 vCPU-hours."]}}